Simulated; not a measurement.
{"formula": "BiF5", "space_group": "I4/m", "property": "point defect", "of": {"defect": "Zr on Bi's site"}, "method": {"name": "DD-RSH-CAM supercell at one k-point, with the atoms held where r²SCAN+rVV10 left them after a search in PBEsol, and corrected for its size", "program": "VASP 6.6.1, with our DFT code for the band gap and the permittivities, and pydefect 0.10.1 for the correction", "known_error": "Four deep acceptors' levels were 0.4 to 1.2 eV deeper than measured."}, "notes": ["Charges from +1 to −1 were calculated, in a supercell of 60 atoms whose images lie 9.9 Å apart. There, at one mean-value k-point, away from Γ, VASP relaxed ten defect structures with PBEsol, and then, with r²SCAN+rVV10, the best at each charge that the defect held. A relaxation stops, often at its first step in the second functional, once it is predicted to gain under 4 meV more in the first or 8 meV in the second, and that gain is counted. One that runs out of steps may have up to 50 meV left. The size correction (after Kumagai and Oba) uses a static permittivity of 4.3 to 12.9 by axis.", "Where Zr has a partly filled d or f shell, its levels are less sure, since its structures and spins come from semilocal functionals, and a hybrid too can misplace such a shell.", "This Zr has no valence electron left to give once the defect's charge is −1, so at +1 the further holes are on the host's atoms. Only the nearest neighbours are listed, so longer bonds may be left out.", "The remaining notes are on the crystal's structure and ground state.", "The gap of a halide in r²SCAN+rVV10 is typically 25 to 35% too narrow, by our tests."], "caution": "Some of these results are doubtful; see the notes after them.", "structure": {"cell": {"a": 6.29, "c": 4.26}, "sites": [["Bi", "2a", 0, 0, 0], ["F", "2b", 0, 0, 0.5], ["F", "8h", 0.1019, 0.2955, 0]], "relaxed_in": "r²SCAN+rVV10", "starting_structure": "a measured one from the Crystallography Open Database"}, "values": {"host_band_gap_eV": 6.99, "stable_charges": [1, 0, -1], "transition_levels": [{"charges": "+1/0", "above_valence_band_eV": 3.06, "below_conduction_band_eV": 3.92}, {"charges": "0/-1", "above_valence_band_eV": 4.67, "below_conduction_band_eV": 2.32}]}, "ground_state": {"method": "r²SCAN+rVV10", "program": "our DFT code", "energy_above_hull_meV_per_atom": 0, "magnetic_order": "none"}, "notes_on_the_results": {"notes": ["VASP then ran DD-RSH-CAM on three of the defect's structures and on the perfect cell, with the atoms held. Those are the states that were stable in r²SCAN or might become so, with any other spin that lay lowest in PBEsol but that neither of the two could hold, and the hybrid hasn't tested any other charge. The valence-band top is the perfect cell's highest level, moved by r²SCAN's step from its k-point to the true top, and the gap of 7.0 eV is DD-RSH-CAM's by our DFT code. These values leave out spin–orbit coupling, which widens the ground state's gap by 0.04 eV. DD-RSH-CAM's share of exact exchange falls from 100% at short range to 38% at long range, which is the inverse of the crystal's electronic permittivity, and is half way between at 0.3 Å.", "As the Fermi level rises through the gap, the defect's charge goes from +1 to 0, then −1. (+1/0) lies 3.06 eV above the valence-band top and 3.92 eV below the conduction-band bottom. (0/−1) lies 4.67 eV above the valence-band top and 2.32 eV below the conduction-band bottom.", "Counting from the valence-band top, the study from r²SCAN+rVV10's energies, in HSE06's gap of 4.1 eV, has (+1/0) at 1.20 eV; (0/−1) at 2.79 eV. That puts (+1/0) 2.91 eV and (0/−1) 1.33 eV below HSE06's conduction-band bottom.", "At a charge of −1, it has 6 F at 1.98 to 2.14 Å, where Bi had 6 F at 1.97 to 2.13 Å. At a charge of 0, with one unpaired electron and 96% of the atoms' spin on two F, it has 6 F at 1.90 to 2.12 Å, where Bi had 6 F at 1.97 to 2.13 Å, and lies 0.4 Å off the site. At a charge of +1, it has 5 F at 1.89 to 2.27 Å, where Bi had 6 F at 1.97 to 2.13 Å (of which 2 F are now 2.56 to 2.62 Å away), and lies 1.0 Å off the site, and 4 F atoms have moved 0.6 to 0.7 Å off their sites, and two F have formed a bond of 1.44 Å.", "At a charge of +1, DD-RSH-CAM leaves a force of 2.5 eV/Å, net of any in the perfect cell, on an atom, so that state might gain up to some tenths of an eV by relaxing.", "In the study in r²SCAN, the last hole at a charge of +1 is bound hardly more deeply, if at all, than one that traps itself in the perfect crystal, which gains 1.24 eV with its self-interaction avoided. So it may belong or pass to the host, and that charge may not be stable. In our tests on seven alkali halides, DD-RSH-CAM's gap was within 0.45 eV of the measured one in five, and 0.8 and 1.3 eV too wide in the two fluorides. So this gap may be too wide, and levels may lie nearer one edge or both than is given.", "The remaining notes are on the crystal's structure and ground state.", "Its volume ends 8% smaller than in the measured structure from which it began. The calculation leaves out thermal and zero-point expansion.", "Learned potentials relaxed some other structures of this formula and put them higher, and DFT didn't calculate them, so one may still be lower."]}, "run_times": {"this_property": ["Our DFT code, r²SCAN DFPT permittivity and Born charges with their ground state (6 atoms, 108 k-points, further k-points of its own for the field's response): 13 s on 4 vCPUs (AMD EPYC).", "Our DFT code, RPA@r²SCAN dielectric matrix at one q-point with its ground state (6 atoms, 2×2×2 k-mesh, 756 empty bands, 150 eV screening cutoff): 6 s on 4 vCPUs (AMD EPYC).", "Our DFT code, DD-RSH-CAM single point (6 atoms, 6×6×6 k-mesh): 29 s on 16 vCPUs (AMD EPYC).", "Our DFT code, DD-RSH-CAM's screened stand-in single point with band energies (6 atoms, 6×6×6 k-mesh, bands at 1 k-point): 33 s on 16 vCPUs (AMD EPYC).", "Our DFT code, r²SCAN single point, 2 runs (6 atoms): 6 s (108 k-points) and 7 s (500 k-points) on 4 vCPUs (AMD EPYC).", "Our DFT code, r²SCAN single point with band energies, 3 runs (6 atoms): from 6 s (108 k-points, bands at 16 k-points) to 7 s (7×7×7 k-mesh, bands at 4 k-points) on 4 vCPUs (AMD EPYC), summing to 20 s.", "Our DFT code, HSE06 single point with band energies (6 atoms, 6×6×6 k-mesh, bands at 1 k-point): 26 s on 16 vCPUs (AMD EPYC).", "Our DFT code, r²SCAN DFPT Γ-point phonons, permittivity and Born charges with their ground state (6 atoms, 108 k-points, further k-points of its own for the field's response): 26 s on 4 vCPUs (AMD EPYC).", "pydefect, finite-size charge corrections, 11 runs: 2 to 4 s each on 4 vCPUs (AMD EPYC), summing to 30 s.", "Its runs, timed or not, include those on the perfect crystal, and the semilocal search for the defect's structures."]}}